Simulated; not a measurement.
{"formula": "C18H16N14O2Zn", "space_group": "P-1", "property": "dielectric response", "method": {"name": "r²SCAN perturbation theory for the field, and r²SCAN+rVV10 finite displacements for the vibrations, at 0 K", "program": "dft"}, "notes": ["Harmonic stretches of bonds to H lie several per cent above the real ones.", "Any group that turns in the real crystal, and would add to the static permittivity, is held here in one orientation.", "The indices and the reflectance, at normal incidence, hold well below the gap and above the vibrations, and the polarisability is by Clausius and Mossotti's relation. A single permittivity is a mean over directions, and the single index and the reflectance follow from the mean electronic permittivity. The principal indices are listed lowest first, and the birefringence is their spread.", "Tensors have x along a and y in the plane of a and b, and a Born tensor is that of the atom at its site's listed position, with a row for each direction of the field. An element's sites are numbered in the structure's order.", "The listed frequencies are harmonic, at Γ and transverse, with each degenerate set given once. Stability away from Γ wasn't calculated.", "The remaining notes are on the crystal's structure and ground state.", "The gap in r²SCAN+rVV10 is typically 20 to 30% too narrow, by our tests."], "structure": {"cell": {"a": 7.271, "b": 7.581, "c": 9.31, "alpha": 99.72, "beta": 96.35, "gamma": 110.29}, "sites": [["Zn", "1a", 0, 0, 0], ["C", "2i", 0.0747, 0.0737, 0.3362], ["C", "2i", 0.1166, 0.3416, 0.2793], ["C", "2i", 0.2577, 0.7154, 0.5052], ["C", "2i", 0.2728, 0.5456, 0.5329], ["C", "2i", 0.3587, 0.8871, 0.6087], ["C", "2i", 0.3827, 0.5451, 0.6649], ["C", "2i", 0.4041, 0.9262, 0.158], ["C", "2i", 0.4768, 0.8906, 0.7395], ["C", "2i", 0.484, 0.7177, 0.767], ["O", "2i", 0.1919, 0.2392, 0.9229], ["N", "2i", 0.0501, 0.1545, 0.2196], ["N", "2i", 0.1529, 0.199, 0.4633], ["N", "2i", 0.1701, 0.7025, 0.9981], ["N", "2i", 0.1792, 0.3705, 0.4255], ["N", "2i", 0.2347, 0.8898, 0.0629], ["N", "2i", 0.294, 0.6295, 0.0501], ["N", "2i", 0.4437, 0.7656, 0.1512], ["H", "2i", 0.0289, 0.9203, 0.3255], ["H", "2i", 0.1234, 0.4528, 0.2194], ["H", "2i", 0.1677, 0.7136, 0.4037], ["H", "2i", 0.2249, 0.3763, 0.9699], ["H", "2i", 0.3115, 0.2332, 0.8857], ["H", "2i", 0.3486, 1.0198, 0.5872], ["H", "2i", 0.3917, 0.4118, 0.6857], ["H", "2i", 0.4284, 0.2814, 0.131]], "relaxed_in": "r²SCAN+rVV10", "starting_structure": "a measured one from the Crystallography Open Database"}, "values": {"static_permittivity": 4.22, "electronic_permittivity": 3.16, "ionic_permittivity": 1.06, "refractive_index": 1.78, "principal_refractive_indices": [1.515, 1.737, 2.043], "birefringence": 0.528, "reflectance_below_the_gap": 0.078, "electronic_polarisability_Å3_per_formula_unit": 46.6, "static_permittivity_tensor": [[3.87, 0.06, 0.57], [0.06, 4.43, 0.7], [0.57, 0.7, 4.37]], "electronic_permittivity_tensor": [[2.56, -0.11, 0.36], [-0.11, 3.57, 0.69], [0.36, 0.69, 3.36]], "born_charges_e": [{"site": "Zn", "mean": 2.62, "tensor": [[2.64, -0.07, 0.24], [-0.07, 2.19, 0.44], [0.41, 0.09, 3.04]]}, {"site": "C1", "mean": 0.21, "tensor": [[0.1, -0.11, 0], [-0.05, 0.4, -0.47], [0.1, -0.35, 0.13]]}, {"site": "C2", "mean": 0.56, "tensor": [[0.19, 0.03, 0.12], [0.09, 0.5, 0.71], [0.14, 0.61, 0.98]]}, {"site": "C3", "mean": -0.16, "tensor": [[-0.1, -0.02, 0.09], [-0.03, -0.29, -0.07], [0.07, -0.09, -0.08]]}, {"site": "C4", "mean": 0.54, "tensor": [[0.14, -0.01, 0.1], [-0.05, 0.74, 0.67], [0.04, 0.57, 0.74]]}, {"site": "C5", "mean": -0.06, "tensor": [[-0.09, -0.06, 0.01], [-0.11, 0.01, -0.04], [0.02, -0.08, -0.11]]}, {"site": "C6", "mean": -0.17, "tensor": [[-0.14, -0.02, -0.02], [0, -0.04, -0.1], [-0.02, -0.02, -0.33]]}, {"site": "C7", "mean": 0.52, "tensor": [[0.37, 0.01, 0.23], [0.02, 0.61, 0.31], [0.13, 0.43, 0.59]]}, {"site": "C8", "mean": 0.07, "tensor": [[0.02, 0.07, 0.01], [0.08, 0.1, 0.09], [0.06, 0.14, 0.08]]}, {"site": "C9", "mean": -0.05, "tensor": [[-0.1, -0.02, 0.04], [-0.01, -0.11, -0.01], [0.02, -0.05, 0.05]]}, {"site": "O", "mean": -1.44, "tensor": [[-1.39, 0.08, 0.16], [0.19, -1.65, -0.3], [0.08, -0.19, -1.28]]}, {"site": "N1", "mean": -0.99, "tensor": [[-0.57, -0.04, -0.05], [0.11, -1.39, -0.23], [-0.07, -0.69, -1.02]]}, {"site": "N2", "mean": -0.39, "tensor": [[-0.36, 0.03, -0.05], [-0.16, -0.11, -0.09], [-0.22, 0.35, -0.7]]}, {"site": "N3", "mean": -0.33, "tensor": [[-0.27, -0.33, -0.24], [-0.09, -0.15, -0.12], [0.02, -0.29, -0.57]]}, {"site": "N4", "mean": -0.44, "tensor": [[-0.08, 0.03, -0.11], [0.03, -0.45, -0.56], [-0.01, -0.43, -0.79]]}, {"site": "N5", "mean": -0.62, "tensor": [[-0.76, 0.36, -0.1], [0.19, -0.65, -0.15], [-0.26, 0.09, -0.43]]}, {"site": "N6", "mean": -0.48, "tensor": [[-0.1, 0.26, 0.28], [-0.19, -1.01, -0.28], [0.09, -0.29, -0.34]]}, {"site": "N7", "mean": -0.63, "tensor": [[-0.89, -0.02, -0.21], [0.34, -0.38, 0.15], [0.02, -0.01, -0.61]]}, {"site": "H1", "mean": 0.2, "tensor": [[0.23, 0.05, -0.01], [0.05, 0.16, -0.05], [0.02, 0.01, 0.21]]}, {"site": "H2", "mean": 0.28, "tensor": [[0.24, 0.03, 0.04], [0.11, 0.26, -0.09], [0.05, -0.1, 0.33]]}, {"site": "H3", "mean": 0.1, "tensor": [[0.13, 0.02, -0.13], [0.04, 0.17, -0.02], [-0.12, 0, -0.01]]}, {"site": "H4", "mean": 0.83, "tensor": [[0.36, -0.26, -0.08], [-0.26, 1.51, 0.55], [-0.07, 0.46, 0.63]]}, {"site": "H5", "mean": 0.67, "tensor": [[1.19, -0.07, -0.21], [-0.22, 0.31, 0.01], [-0.27, -0.02, 0.5]]}, {"site": "H6", "mean": 0.14, "tensor": [[0.18, 0.01, 0], [0.01, 0.1, -0.07], [-0.02, -0.03, 0.14]]}, {"site": "H7", "mean": 0.19, "tensor": [[0.2, 0, 0.01], [0, 0.16, -0.05], [0.01, -0.06, 0.19]]}, {"site": "H8", "mean": 0.16, "tensor": [[0.2, 0.01, -0.01], [-0.04, 0.1, 0], [-0.03, -0.01, 0.19]]}], "infrared_active_frequencies_cm-1": [76, 93, 114, 123, 128, 142, 161, 167, 178, 188, 201, 208, 243, 254, 292, 305, 321, 411, 433, 458, 493, 503, 555, 643, 659, 687, 710, 738, 747, 752, 777, 781, 841, 851, 861, 888, 906, 984, 992, 1009, 1014, 1028, 1044, 1054, 1073, 1107, 1136, 1155, 1170, 1177, 1202, 1225, 1263, 1265, 1317, 1322, 1354, 1389, 1393, 1444, 1465, 1485, 1544, 1558, 1616, 1642, 1667, 3171, 3182, 3189, 3205, 3242, 3269, 3282, 3357], "permittivity_that_each_adds": [0.07, 0.09, 0.1, 0.06, 0.04, 0.13, 0.01, 0.03, 0.14, 0.01, 0.08, 0.02, 0.02, 0.03, 0.01, 0.01, 0.0, 0.0, 0.0, 0.01, 0.01, 0.01, 0.01, 0.0, 0.01, 0.01, 0.01, 0.0, 0.0, 0.0, 0.03, 0.01, 0.0, 0.01, 0.01, 0.01, 0.0, 0.0, 0.01, 0.0, 0.0, 0.0, 0.0, 0.0, 0.0, 0.0, 0.0, 0.0, 0.01, 0.0, 0.0, 0.0, 0.0, 0.0, 0.0, 0.0, 0.0, 0.0, 0.0, 0.0, 0.0, 0.01, 0.0, 0.0, 0.0, 0.0, 0.0, 0.0, 0.0, 0.0, 0.0, 0.02, 0.0, 0.0, 0.01], "other_optical_frequencies_cm-1": [73, 83, 103, 114, 129, 132, 151, 158, 165, 172, 193, 199, 233, 247, 284, 286, 315, 413, 435, 457, 493, 504, 557, 641, 657, 686, 709, 738, 751, 754, 769, 786, 837, 846, 865, 888, 905, 982, 993, 1004, 1016, 1029, 1042, 1055, 1072, 1108, 1136, 1155, 1174, 1178, 1200, 1227, 1261, 1266, 1317, 1319, 1356, 1390, 1392, 1444, 1466, 1485, 1542, 1557, 1617, 1641, 1676, 3171, 3183, 3189, 3204, 3234, 3269, 3282, 3350], "highest_polar_longitudinal_frequency_cm-1": 3382}, "ground_state": {"method": "r²SCAN+rVV10", "program": "dft", "energy_above_hull_meV_per_atom": 235, "magnetic_order": "none"}, "notes_on_the_results": {"notes": ["Of the 1.06 that the ions add to the mean permittivity, 0.14 comes from the vibration at 178 cm⁻¹ (kinetic energy 30% N, 26% O, 20% C and 19% Zn), 0.13 from that at 142 cm⁻¹ (38% Zn, 28% C and 26% N) and 0.10 from that at 114 cm⁻¹ (39% N, 33% C and 19% Zn). The polar vibrations' mean frequency, weighted by what each adds and taken over inverse squares, is 142 cm⁻¹.", "The lowest optical vibration's kinetic energy is 46% N and 46% C, and the highest one's 93% H.", "The structure's symmetry forbids piezoelectricity."], "on_the_method": {"known_error": "In our tests against measurements, in r²SCAN, electronic permittivities of main-group and closed-shell compounds were typically 4% too high (65 crystals), and static ones under 20 were 4% off (85, mostly measured at room temperature), but no tested crystal was molecular or hydrogen-bonded."}}, "run_times": {"this_property": ["r²SCAN+rVV10 finite-difference Γ-point phonons with their ground state (51 atoms, 24 k-points): 21 min on 16 vCPUs (Intel Xeon).", "r²SCAN DFPT permittivity and Born charges with their ground state (51 atoms, 24 k-points, further k-points of its own for the field's response): 56 s on 16 vCPUs (Intel Xeon).", "Together these used 5.8 vCPU-hours."]}}